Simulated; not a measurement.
{"kind": "a ferroelectric domain wall in a random alloy", "material": "Al₀.₈₇₀Sc₀.₁₃₀N", "phase": "wurtzite (P6₃mc), whose non-polar parent has flat hexagonal layers. That phase is assumed, and needn't be the stable one, nor switch in practice", "condition": "on its own relaxed lattice", "wall": "180° wall on (21-30), an IDB* with a kink every 2½ cells, whose step moves those kinks", "method": "Plane-wave PAW DFT at 0 K, with no applied field and no zero-point energy, in the DFT code, whose builds are named with the runs below. The main method is r²SCAN+rVV10, on whose forces the structures were relaxed. The periodic cell has 216 sites and two walls, and is 28 Å long. It holds one random arrangement (number 2), with the guests spread evenly over the planes, and its lattice is the single domain's, relaxed in the host's shape. The wall's energy is the mean of four walls, from two cells in which the domains have changed places, so that the alloy's local preference for either domain cancels. One wall was then put at four places, 1.0 Å apart, which climbing elastic bands join. The learned potential PET-MAD proposed starts and steps. It relaxed 6 shaken copies of each single domain, 11 of each place of the wall and several starting paths for each band, and DFT tried the lowest. A copy of a single domain in which a row had reversed wasn't counted, though in a rich alloy one can be lower. The values in r²SCAN, PBEsol, LDA and HSE06 are single points on the main method's structures, stretched as each one's lattice of the pure host is, which tend to agree better than separate relaxations would. In a rich alloy the pure host's stretch leaves the other methods under stress. The DFT code's energies are on a shifted 2×2×1 k-mesh, at a cutoff of 540 eV (510 in HSE06). Its search for lower electronic states was on for each of those points, which were closed shells, without spin. Each step reverses only two columns, so its barrier goes by the few cations in those, and no mean is given.", "numerical_checks": "One arrangement in a small cell is only a sample. Along one series of AlScN the wall's energy strayed from a smooth trend by up to about 20%. Barriers hold only for the cell that is named, since in AlN eight lone defects' effects on one changed by 100% of their mean size, on average, in a cell of twice the area.", "series": ["The 180° wall on (21-30), an IDB* with a kink every 2½ cells, whose step moves those kinks, in AlN alloyed with Sc, in arrangement 2, changing the share of its Al that is replaced", "The 180° wall on (21-30), an IDB* with a kink every 2½ cells, whose step moves those kinks, in AlN with about 12% of its Al replaced, in arrangement 2, changing the guests"], "lab_check": "No measured barrier or binding energy was found, nor any directly measured wall energy, so those are unchecked. The main method met five of six marks on walls' structure and gap, which were set beforehand. At GaN's (10-10) wall one domain's Ga layers lie 7.5 pm along c from the other's N layers, against a measured 8 ± 1 (7% less), and the wall expands by 4.7 pm, against 0 ± 4, which is the miss (1.7% of the planes' spacing; Labat et al., doi:10.1021/acsnano.5b03857). That plane is lower than (11-20), as is seen. The gap there is unchanged within 0.4%, where luminescence suggests a fall of 0.55% (arXiv:1607.04036). That met its mark only barely, so small changes of a gap shouldn't be trusted. In GaN with 31% Sc, the steps between facing columns are 2% larger for the metals, and 15% smaller for N, than those imaged in a film that its authors modelled at that share (arXiv:2312.08645).", "wall_energy_mJ_per_m2": {"r²SCAN+rVV10": 251, "r²SCAN": 239, "PBEsol": 242, "LDA": 254, "HSE06": 240}, "agreement": "The methods agree on the sign of the wall's energy, and span 6% of the largest value.", "frame": "The wall lies in the xy plane, with the domain A above it and B below, and a step moves it upwards, so that B grows. From the non-polar parent, A's cations are shifted against its anions towards +x, and B's towards −x, and at a 90° wall both towards +z as well. A row is a line of atoms along x.", "steps": [{"band": 1, "cations_in_the_rows_that_reverse": {"Al": 3, "Sc": 1}, "barrier_upwards_and_downwards_eV": {"r²SCAN+rVV10": [0.794, 0.826], "r²SCAN": [0.803, 0.836], "PBEsol": [0.73, 0.754], "LDA": [0.753, 0.775], "HSE06": [0.787, 0.822]}}, {"band": 2, "cations_in_the_rows_that_reverse": {"Sc": 1, "Al": 3}, "barrier_upwards_and_downwards_eV": {"r²SCAN+rVV10": [0.812, 0.888], "r²SCAN": [0.82, 0.897], "PBEsol": [0.747, 0.811], "LDA": [0.773, 0.839], "HSE06": [0.81, 0.881]}}, {"band": 3, "cations_in_the_rows_that_reverse": {"Al": 4}, "barrier_upwards_and_downwards_eV": {"r²SCAN+rVV10": [1.166, 1.031], "r²SCAN": [1.159, 1.037], "PBEsol": [1.067, 0.922], "LDA": [1.112, 0.955], "HSE06": [1.146, 1.012]}}], "in_r²SCAN+rVV10": {"lattice_Å": {"a": 3.16, "c": 5.007}, "shift_between_the_domains_as_a_share_of_the_pure_host's": 0.982, "wall's_area_in_the_cell_Å2": 83.7, "pure_host's_wall_energy_mJ_per_m2": 292, "bonds_and_charges": {"about": "An ion's neighbours are the counter-ions within 1.27 times the mean of its three shortest bonds.", "in_a_single_domain": {"Al": {"ions_by_number_of_neighbours": {"4": 94}, "shortest_mean_longest_bond_Å": [1.848, 1.898, 1.973], "least_and_most_Bader_charge": [2.49, 2.5]}, "N": {"least_and_most_Bader_charge": [-2.5, -1.97]}, "Sc": {"ions_by_number_of_neighbours": {"4": 14}, "shortest_mean_longest_bond_Å": [1.996, 2.056, 2.103], "least_and_most_Bader_charge": [1.87, 1.9]}}, "within_2.9_Å_of_the_walls": {"Al": {"ions_by_number_of_neighbours": {"4": 42}, "shortest_mean_longest_bond_Å": [1.829, 1.892, 2.006], "least_and_most_Bader_charge": [2.49, 2.51]}, "N": {"least_and_most_Bader_charge": [-2.51, -2.16]}, "Sc": {"ions_by_number_of_neighbours": {"4": 6}, "shortest_mean_longest_bond_Å": [2.002, 2.055, 2.125], "least_and_most_Bader_charge": [1.88, 1.9]}}}}, "gap_on_the_k-mesh,_which_misses_Γ,_in_a_single_domain_and_with_the_walls_eV": {"r²SCAN+rVV10": [4.67, 4.56], "HSE06": [5.6, 5.47]}, "structure_in_r²SCAN+rVV10": {"about": "The atoms within 2.9 Å of the plane where the domains were joined, in Å.", "cell": [[10.014, 0.0, 0.0], [0.0, 8.36, 0.0], [-0.017, 2.975, 27.998]], "atoms": ["Sc -0.358 2.428 -2.793", "N 2.629 2.407 -2.820", "Al 4.572 2.365 -2.741", "N 7.590 2.397 -2.758", "Al 2.101 4.205 -2.457", "N 0.221 4.369 -2.390", "Al 7.056 4.186 -2.462", "N 5.159 4.163 -2.475", "Al -0.438 7.724 -1.744", "N 2.740 7.856 -1.886", "Al 4.606 7.792 -1.759", "N 7.662 7.762 -1.745", "Al 2.123 1.191 -1.450", "N 0.224 1.055 -1.457", "Al 7.086 1.178 -1.428", "N 5.169 1.187 -1.391", "Al -0.454 4.897 -0.717", "N 2.719 4.643 -0.768", "Al 4.616 4.751 -0.773", "N 7.620 4.813 -0.785", "Sc 2.215 6.568 -0.367", "N 0.092 6.617 -0.317", "Al 7.056 6.555 -0.410", "N 5.081 6.547 -0.394", "Sc 0.131 1.783 0.429", "N 2.251 1.756 0.374", "Al 5.278 1.783 0.381", "N 7.267 1.789 0.384", "Al 2.806 3.504 0.706", "N -0.381 3.735 0.748", "Al 7.723 3.618 0.680", "N 4.735 3.540 0.668", "Al 0.235 7.150 1.502", "N 2.150 7.212 1.586", "Al 5.233 7.145 1.412", "N 7.151 7.147 1.381", "Al 2.780 0.594 1.762", "N -0.407 0.482 1.913", "Al 7.738 0.521 1.746", "N 4.676 0.558 1.670", "Al 0.291 4.217 2.423", "N 2.195 4.191 2.386", "Al 5.247 4.191 2.335", "N 7.118 4.279 2.311", "Al 2.760 5.964 2.820", "N -0.352 5.946 2.824", "Al 7.759 5.986 2.745", "N 4.659 5.940 2.759"]}, "run_times": ["r²SCAN+rVV10 relaxation of the unit cell, with starts or steps proposed by the learned potential PET-MAD, and its Berry phases (4 atoms): 26 s on 8 vCPUs (AMD EPYC).", "r²SCAN+rVV10 relaxations and elastic bands of a clean wall in the DFT code, with starts or steps proposed by the learned potential PET-MAD (108 atoms): 710 s on 8 vCPUs (AMD EPYC).", "r²SCAN+rVV10 single points, with a search for lower electronic states (108 atoms): 142 s on 8 vCPUs (AMD EPYC).", "r²SCAN+rVV10 relaxations of the alloy's two single domains, in the DFT code, with starts or steps proposed by the learned potential PET-MAD (216 atoms): 358 s on 16 vCPUs (AMD EPYC).", "r²SCAN+rVV10 relaxations of the alloy with the wall at one place, in the DFT code, with starts or steps proposed by the learned potential PET-MAD, 5 runs (216 atoms): 201 to 248 s each on 16 vCPUs (AMD EPYC, Intel Xeon).", "r²SCAN+rVV10 elastic bands of one step of the wall, in the DFT code, with starts or steps proposed by the learned potential PET-MAD, 3 runs (216 atoms): 1,096 to 1,492 s each on 16 vCPUs (AMD EPYC).", "r²SCAN+rVV10 single points, with a search for lower electronic states (216 atoms): 1,358 s on 16 vCPUs (AMD EPYC).", "r²SCAN relaxation of the unit cell, with starts or steps proposed by the learned potential PET-MAD, and its Berry phases (4 atoms): 22 s on 8 vCPUs (AMD EPYC).", "r²SCAN single points, with a search for lower electronic states (216 atoms): 1,396 s on 16 vCPUs (Intel Xeon).", "PBEsol relaxation of the unit cell, with starts or steps proposed by the learned potential PET-MAD, and its Berry phases (4 atoms): 20 s on 8 vCPUs (AMD EPYC).", "PBEsol single points, with a search for lower electronic states (216 atoms): 289 s on 16 vCPUs (Intel Xeon).", "LDA relaxation of the unit cell, with starts or steps proposed by the learned potential PET-MAD, and its Berry phases (4 atoms): 17 s on 8 vCPUs (AMD EPYC).", "LDA single points, with a search for lower electronic states (216 atoms): 334 s on 16 vCPUs (AMD EPYC).", "HSE06 relaxation of the unit cell, with starts or steps proposed by the learned potential PET-MAD (4 atoms): 19 s on 8 vCPUs (AMD EPYC).", "HSE06 single points, with a search for lower electronic states (216 atoms): 130 s on one H200."]}